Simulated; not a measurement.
{"formula": "Lu2Si2O7", "space_group": "C2/m", "property": "point defect", "of": {"defect": "Ho on Lu's site"}, "method": {"name": "r²SCAN supercell at one k-point, searched from several starting structures in PBEsol, corrected for its size, and set against HSE06's band edges, with the energies of the states that are stable or nearly so from a larger supercell of 132 atoms, with the 4f electrons of Ho held in the core, as many as Ho³⁺ has", "program": "VASP 6.6.1, with our DFT code for the band edges and the permittivity, and pydefect 0.10.1 for the correction", "known_error": "This sort of defect wasn't checked systematically, but donors' levels deeper than 0.1 eV were 0.4 eV from measured ones on average, and anion vacancies' 0.6 eV; any level at which the 4f shell of Ho gains or loses an electron is missing, and so is any charge that needs one; formation energies were 0.5 eV off for Schottky and Frenkel pairs, nearly all in halides, and a like calculation of neutral oxygen vacancies was 0.8 eV off; those tests had no larger supercell."}, "notes": ["Charges from +2 to −2 were calculated, in a supercell of 66 atoms whose images lie 9.5 Å apart. There, at one mean-value k-point, away from Γ, VASP relaxed 25 defect structures with PBEsol, and then, with r²SCAN, the best at each charge that the defect held. A relaxation stops, often at its first step in the second functional, once it is predicted to gain under 4 meV more in the first or 8 meV in the second, and that gain is counted. One that runs out of steps may have up to 50 meV left. The size correction (after Kumagai and Oba) uses a static permittivity of 7.8 to 9.3 by axis.", "O₂ is taken as no richer than at 1000 K and 1 bar, and all else is at 0 K.", "An electron that might trap itself beside it wasn't sought. Only the nearest neighbours are listed, so longer bonds may be left out. HSE06 often makes so wide a gap too narrow, by a few tenths of an eV or, in the widest, by over 2 eV, so levels may lie further from one edge or both than is given, and one just inside the true gap may be missed. The edges' error also passes into the formation energies of charged states, and of those with a shallow or localised carrier.", "The remaining notes are on the crystal's structure and ground state.", "The gap in r²SCAN is typically 20 to 30% too narrow, by our tests."], "caution": "Some of these results are doubtful; see the notes after them.", "structure": {"cell": {"a": 6.758, "b": 8.831, "c": 4.727, "beta": 102.09}, "sites": [["Lu", "4g", 0, 0.3076, 0], ["Si", "4i", 0.22, 0, 0.4113], ["O", "2c", 0, 0, 0.5], ["O", "4i", 0.3846, 0, 0.7153], ["O", "8j", 0.2362, 0.1515, 0.2197]], "relaxed_in": "r²SCAN", "starting_structure": "a measured one from the Crystallography Open Database"}, "values": {"host_band_gap_eV": 6.54, "stable_charges": [0], "transition_levels": [], "formation_energy_with_fermi_level_at_valence_band_top_eV": {"0": 0.03}, "formation_energy_with_fermi_level_in_mid_gap_eV": 0.03, "growth_for_these_energies": {"favours_the_defect": "most", "chemical_potentials_from_elements_at_0_K_eV": {"Ho": -8.4, "Lu": -8.12}, "in_equilibrium_with": ["solid Ho₂Si₂O₇ (structure by analogy)"]}}, "ground_state": {"method": "r²SCAN", "program": "our DFT code", "energy_above_hull_meV_per_atom": 0, "magnetic_order": "none"}, "notes_on_the_results": {"notes": ["Aligned by the mean electrostatic potential, HSE06's valence-band top lies 0.88 eV below r²SCAN's, and its conduction-band bottom 0.34 eV above r²SCAN's, whose gap is 5.31 eV with the supercell's settings. Unless it is said below, a deep level stays put while those edges move, so its depth changes by that edge's shift.", "With r²SCAN, VASP also relaxed the states that are stable or nearly so in a larger supercell, of 132 atoms whose images lie 12.6 Å apart, and corrected them likewise. That changed their energies by −0.02 eV at +1 with the hole trapped and 0.00 eV at 0. The results include those changes, while the structures, the relaxation that follows a capture and any other state's energy are the first cell's. Counting from the valence-band top, the first cell alone gave (+1/0) at 0.84 eV. Not all of that is settled.", "At a charge of 0, it has 6 O at 2.22 to 2.30 Å, where Lu had 6 O at 2.20 to 2.27 Å. At a charge of +1 the defect has the localised hole. It is shared by two O, which close from 2.81 to 2.36 Å and hold 46% and 40% of its orbital.", "The following capture's numbers are only for information, and aren't settled, since the energy of one of its two charges isn't. At a charge of +1 the defect can capture an electron from the conduction-band bottom, which frees 5.68 eV. The atoms then move, by 3.4 amu^½ Å in mass-weighted distance, and give 1.47 eV to phonons, so the emission peaks at 4.21 eV. Of that relaxation, 0.41 eV is the correction for the cell's size, mostly for the ions' polarisation beyond it. The motion and its forces are only those within the cell. By the forces that set off that motion, the phonons' mean energy is 65 meV, and so the Huang–Rhys factor is 22. That makes the band 0.73 eV wide at half its height in the cold, and 0.79 eV at 300 K. The two states' parabolas cross 3.0 eV up, which is the classical barrier to capture without light. Any error in HSE06's gap passes into these energies.", "At a charge of +2 at least one starting structure didn't settle, or rearranged the whole cell, and is left out. The 4f electrons of Ho are held in the core, so any band edge, level or trapping that they would bring is left out.", "A hole traps itself beside it by 0.85 eV, and in the perfect crystal by 0.83 eV, so the defect hardly binds it, and the energy and levels at a charge of +1 aren't counted.", "These numbers aren't settled, and are only for information. With the Fermi level at the valence-band top, the formation energy came out at 0.48 eV at a charge of +2 and −0.83 eV at +1. A localised carrier's energy is from an orbital of the distorted cell without it, and moves with its band edge from r²SCAN to HSE06. Counted from the valence-band top, the runs put the level (+1/0) at 0.85 eV."]}, "run_times": {"this_property": ["Our DFT code, r²SCAN single point (11 atoms, 75 k-points): 6 s on 4 vCPUs (Intel Xeon 6975P-C).", "Our DFT code, HSE06 single point with band energies (11 atoms, 36 k-points, bands at 4 k-points): 41 s on 16 vCPUs (AMD EPYC).", "Our DFT code, r²SCAN single point with band energies (11 atoms, 144 k-points, bands at 4 k-points): 12 s on 4 vCPUs (AMD EPYC).", "Our DFT code, r²SCAN DFPT Γ-point phonons, permittivity and Born charges with their ground state (11 atoms, 75 k-points, further k-points of its own for the field's response): 27 s on 16 vCPUs (AMD EPYC).", "pydefect, finite-size charge corrections, 29 runs: 2 to 3 s each on 4 vCPUs, summing to 70 s.", "Its runs, timed or not, include those on the perfect crystal, and any on an element, but not those behind its hull of competing phases."]}}